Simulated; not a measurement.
{"formula": "Co5Pt7", "space_group": "Cm", "property": "surface energy and work function", "of": {"face": "(0 0 1)", "terminations": ["CoPt2, with Co2Pt at 1.87 Å beneath it as cut", "3 Pt, with Co2Pt at 1.93 Å beneath it as cut"]}, "method": {"name": "r²SCAN on a slab", "program": "dft", "known_error": "In our r²SCAN tests on four faces of Fe and Ni, work functions were 0.25 to 1.0 eV too low, and Fe's mean surface energy matched measurement; other magnets' are untested."}, "notes": ["The slab was started in the crystal's magnetic order, and no other was tried at the face.", "The surface stress is rough: in our test on one face of a metal, it went from 0.8 to 1.9 N/m with the mesh and the thickness.", "The moments are sizes, for each element's outermost atoms, however deep those lie. Each is within a sphere whose radius is about 0.4 of its atom's shortest bond, so a change in that bond at the face changes the value by that alone.", "The cut breaks 37.1 Pt–Pt (2.74 to 2.85 Å) and 18.5 Co–Pt (2.77 to 2.81 Å) bonds per nm², for the two new faces together.", "The slab's two sides differ, so its energy and stress are their means, and any pair of numbers is in the order of the terminations.", "The slab is bare and stoichiometric. A learned potential (PET-OMat) chose its cut and starting positions, from which r²SCAN relaxed it, with its middle held. A reconstruction may have been missed, and no other thickness was tried.", "The values leave out spin–orbit coupling.", "The remaining notes are on the crystal's structure and ground state.", "r²SCAN puts the magnetic metals Cr, Fe and Co too low in energy beside many of their compounds, so one that has been made can seem unstable, most of all where that element is among its competing phases.", "r²SCAN can give a metal moments that are too large, or that the real one lacks, and can choose the wrong order."], "structure": {"cell": {"a": 11.295, "b": 3.819, "c": 8.528, "beta": 116.19}, "sites": [["Co", "2a", 0, 0, 0], ["Co", "2a", 0.0718, 0, 0.7607], ["Co", "2a", 0.1746, 0, 0.5193], ["Co", "2a", 0.4141, 0, 0.7548], ["Co", "2a", 0.8354, 0, 0.517], ["Pt", "2a", 0.2523, 0, 0.2719], ["Pt", "2a", 0.3373, 0, 0.0049], ["Pt", "2a", 0.504, 0, 0.5255], ["Pt", "2a", 0.5885, 0, 0.2692], ["Pt", "2a", 0.6544, 0, -0.004], ["Pt", "2a", 0.7564, 0, 0.7538], ["Pt", "2a", 0.9193, 0, 0.2638]], "relaxed_in": "r²SCAN", "starting_structure": "a calculated one from the Alexandria database", "slab": {"atoms": 24, "thickness_A": 15.3, "surface_cell": {"a": 3.82, "b": 5.96, "gamma": 108.7}}}, "values": {"mean_surface_energy_J_per_m2": 1.93, "work_function_eV": [5.15, 5.5], "mean_tensile_surface_stress_averaged_over_directions_N_per_m": 2.8, "outer_atoms_move_out_from_slab_middle_A": [{"Pt": -0.01, "Co": -0.11}, {"Pt": -0.04}], "moment_within_spheres_of_topmost_atoms_μB": [{"Pt": 0.33, "Co": 2.24}, {"Pt": 0.27, "Co": 2.23}], "their_moment_within_spheres_in_the_crystal_μB": [{"Pt": 0.34, "Co": 2.23}, {"Pt": 0.29, "Co": 2.2}]}, "ground_state": {"method": "r²SCAN", "program": "dft", "energy_above_hull_meV_per_atom": 44, "magnetic_order": "ferromagnetic"}, "run_times": {"this_property": ["The learned potential PET-OMat, first guess at the structure, which DFT may not use (12 atoms): 8 s on 4 vCPUs (Intel Xeon).", "The learned potential PET-OMat, screening and relaxations of candidate slabs, 3 runs (at most 96 atoms): from 49 s (1 face) to 3.0 min (16 faces) on 16 vCPUs, summing to 5.1 min.", "r²SCAN relaxation in a fixed cell, 2 runs (spin-polarised, cell with vacuum): 3.2 min (24 atoms, 100 k-points, 5 steps) and 11 min (60 atoms, 20 k-points, 6 steps) on 16 vCPUs (AMD EPYC).", "r²SCAN single point, 5 runs (spin-polarised): from 3.8 min to 18 min (both of those: 12 atoms, 1,260 k-points) on 16 vCPUs, summing to 48 min.", "r²SCAN relaxation in a fixed cell (60 atoms, 20 k-points, spin-polarised, cell with vacuum, 5 steps): 13 min on 16 vCPUs (AMD EPYC).", "r²SCAN single point (60 atoms, 42 k-points, spin-polarised, cell with vacuum): 10 min on 16 vCPUs (AMD EPYC).", "Together these used 24 vCPU-hours.", "These runs were for 3 cuts of its faces together."]}}